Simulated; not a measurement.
{"series": "Grain boundaries in Co (fcc): the misorientation of the (114) twin, on other planes through [1-10]", "what_changes": "the plane's inclination to (114)", "about": "These values are gathered from the members' own records, and the series may have further members that aren't given here. A pair of members is compared in the methods that have both. The methods disagree on it if two put it in opposite orders, each by more than any stated margin, and it's otherwise too close to tell if one is within that margin. Signs are counted likewise. A percentage is null where the mean size is within the margin. Agreement between methods doesn't show that they're right.", "quantities": [{"quantity": "the boundary's energy, in J/m²", "methods_and_checks": ["DFT at 0 K in the DFT code, on the lowest form that a search with potentials found, but for any that was set aside. The parted faces keep the boundary's repeat, with no larger reconstruction, and may keep part of the boundary. This sort missed its lab check, of clean boundaries in metals. The median of three of our higher-energy boundaries stood for a polycrystal. The energies were measured hot, and ours are at 0 K. Works of separation are unchecked."], "members": [{"member": "0.0°, Σ9 (114)[1-10] symmetric tilt boundary"}, {"member": "64.8°, Σ9 (771)/(-5-57)[1-10] asymmetric tilt boundary"}, {"member": "90.0°, Σ9 (221)[1-10] symmetric tilt boundary"}]}, {"quantity": "the work of separation, in J/m²", "methods_and_checks": ["DFT at 0 K in the DFT code, on the lowest form that a search with potentials found, but for any that was set aside. The parted faces keep the boundary's repeat, with no larger reconstruction, and may keep part of the boundary. This sort missed its lab check, of clean boundaries in metals. The median of three of our higher-energy boundaries stood for a polycrystal. The energies were measured hot, and ours are at 0 K. Works of separation are unchecked."], "members": [{"member": "0.0°, Σ9 (114)[1-10] symmetric tilt boundary"}, {"member": "64.8°, Σ9 (771)/(-5-57)[1-10] asymmetric tilt boundary"}, {"member": "90.0°, Σ9 (221)[1-10] symmetric tilt boundary"}]}, {"quantity": "the excess volume, in Å³/Å²", "methods_and_checks": ["DFT at 0 K in the DFT code, on the lowest form that a search with potentials found, but for any that was set aside. The parted faces keep the boundary's repeat, with no larger reconstruction, and may keep part of the boundary. This sort missed its lab check, of clean boundaries in metals. The median of three of our higher-energy boundaries stood for a polycrystal. The energies were measured hot, and ours are at 0 K. Works of separation are unchecked."], "members": [{"member": "0.0°, Σ9 (114)[1-10] symmetric tilt boundary"}, {"member": "64.8°, Σ9 (771)/(-5-57)[1-10] asymmetric tilt boundary"}, {"member": "90.0°, Σ9 (221)[1-10] symmetric tilt boundary"}]}]}